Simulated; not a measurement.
{"formula": "PbMnO(BO3)", "space_group": "Pnma", "property": "effective masses", "method": {"name": "r²SCAN+U without spin–orbit coupling or phonons, as the bare bands' conductivity masses, averaged over each edge's carriers at 300 K", "program": "The DFT code and BoltzTraP2 26.3.1", "known_error": "We have no test on magnets, whose masses depend strongly on the functional and the U."}, "notes": ["A carrier's mass is the harmonic mean over directions.", "The distance to the next band is the least at one k-point, among the states within 0.1 eV of the edge.", "A density-of-states mass is that of one band with both spins which would hold as many carriers.", "Spin–orbit coupling on its heavy atoms can change the masses markedly.", "The moments are held in their order, which a real crystal may have lost at 300 K. Another order, even of nearly the same energy, can halve or double a heavy mass.", "These masses can depend strongly on the U, and with the same U two codes differed by a quarter in one of our tests. Real carriers in such a crystal may hop as small polarons, which are left out.", "Coordinates of k are in the reciprocal axes of the conventional cell.", "The remaining notes are on the crystal's structure and ground state.", "In our tests on oxides, the gap in r²SCAN with a U missed measured ones by 0.5 eV on average, and was about as often too wide as too narrow.", "r²SCAN+U can choose the wrong magnetic order, or give one to a crystal that really has none."], "caution": "Some of these results are doubtful; see the notes after them.", "values": {"electron_mass_mₑ": 1.3, "electron_masses_by_direction_mₑ": {"along c": 1.2, "along b": 1.3, "along a": 1.4}, "electron_density_of_states_mass_mₑ": 1.4, "effective_density_of_conduction_states_at_300_K_per_cm3": 4.1e+19, "conduction_bottom_at": "zone-boundary point k = (0, 0.5, 0.5)", "distance_to_the_next_conduction_band_of_its_spin_eV": 0.0, "distance_to_the_conduction_bottom_of_the_other_spin_eV": 1.17, "hole_mass_mₑ": 1.5, "hole_masses_by_direction_mₑ": {"along c": 1.2, "along b": 1.2, "along a": 2.3}, "hole_density_of_states_mass_mₑ": 0.96, "effective_density_of_valence_states_at_300_K_per_cm3": 2.4e+19, "valence_top_at": "Γ", "distance_to_the_next_valence_band_of_its_spin_eV": 0.64, "distance_to_the_valence_top_of_the_other_spin_eV": 1.43}, "structure": {"cell": {"a": 6.81, "b": 5.972, "c": 8.599}, "sites": [["Pb", "4c", 0.0449, 0.25, 0.3523], ["Mn", "4a", 0, 0, 0], ["B", "4c", 0.2937, 0.25, 0.7628], ["O", "4c", 0.2136, 0.25, 0.9072], ["O", "4c", 0.3936, 0.25, 0.3957], ["O", "8d", 0.1631, 0.5484, 0.1889]], "relaxed_in": "r²SCAN+U (U = 1.7 eV on Mn)", "starting_structure": "a measured one from the Crystallography Open Database"}, "ground_state": {"method": "r²SCAN+U", "program": "dft", "energy_above_hull_meV_per_atom": 0, "magnetic_order": "ferromagnetic"}, "notes_on_the_results": {"notes": ["Two bands of one spin meet at the conduction bottom.", "The gap of these bands, 0.88 eV, is well under HSE06's, 2.29, but HSE06 can overstate the gaps of such compounds, so either may be the nearer.", "The remaining notes are on the crystal's structure and ground state.", "The gap depends on the magnetic order: on the k-points of the final runs in r²SCAN+U, an order with opposed spins at +3.9 meV per Mn has a gap about 0.4 eV wider than the given order's."]}, "run_times": {"this_property": ["r²SCAN+U single point with band energies, 6 runs (28 atoms, 128 k-points, spin-polarised): from 21 s (bands at 29 k-points) to 87 s (bands at 191 k-points) on 16 vCPUs (AMD EPYC), summing to 5.9 min.", "BoltzTraP2, band interpolation and Boltzmann transport (28 atoms, 6 bands, 463 irreducible k-points): 11 s on 4 vCPUs (AMD EPYC).", "Together these used 95 vCPU-minutes."]}}